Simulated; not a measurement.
{"formula": "Tl5YCl8", "space_group": "C2", "property": "relaxed structure and formation energy", "method": {"name": "r²SCAN+rVV10", "program": "our DFT code"}, "notes": ["The values with spin–orbit coupling rest on a further run, with no atom moved. All the others leave it out. In our tests on six compounds, our DFT code and VASP differed by 0.01 eV per atom on average in the coupling's effect on the formation energy.", "The hull is built from a list of measured and predicted phases of these elements, in the same method. Most of those were relaxed by a learned potential and then loosely by DFT, which in a few left the potential's cell as it was.", "In our tests the cohesive energies of 22 transition metals missed by 0.4 eV per atom on average, and a compound carries its elements' errors in proportion.", "Without spin–orbit coupling, which lowers free atoms of Tl, Pb, Bi and Po, the cohesive energy is too high.", "A label such as Tl1 counts that element's sites, in the structure's order.", "Our list of phases has no other structure of this formula, so none was compared.", "The gap of a halide in r²SCAN+rVV10 is typically 25 to 35% too narrow, by our tests.", "With spin–orbit coupling a gap in r²SCAN+rVV10 is usually too narrow, so it needn't be nearer the real one than the gap without."], "caution": "Some of these results are doubtful; see the notes after them.", "structure": {"cell": {"a": 12.734, "b": 9.806, "c": 9.149, "beta": 133.89}, "sites": [["Tl", "2a", 0, 0, 0], ["Tl", "4c", 0.2311, 0.163, 0.6235], ["Tl", "4c", 0.1294, 0.4035, 0.8984], ["Y", "2b", 0, 0.7195, 0.5], ["Cl", "4c", 0.0729, 0.7387, 0.8487], ["Cl", "4c", 0.0698, 0.1057, 0.7606], ["Cl", "4c", 0.1673, 0.5029, 0.5956], ["Cl", "4c", 0.2485, 0.844, 0.6733]], "relaxed_in": "r²SCAN+rVV10", "before_relaxation": {"source": "a calculated one from the Alexandria database", "space_group": "C2", "cell": {"a": 13.605, "b": 9.796, "c": 10.041, "beta": 130.92}, "sites": [["Tl", "2a", 0, 0, 0], ["Tl", "4c", 0.2029, 0.2133, 0.5258], ["Tl", "4c", 0.2104, 0.4536, 0.9929], ["Y", "2b", 0, 0.722, 0.5], ["Cl", "4c", 0.04, 0.731, 0.7976], ["Cl", "4c", 0.0605, 0.1826, 0.8241], ["Cl", "4c", 0.1825, 0.5284, 0.6352], ["Cl", "4c", 0.1903, 0.9009, 0.6277]]}}, "values": {"formation_energy_eV_per_atom": -1.632, "energy_above_hull_meV_per_atom": 38, "cohesive_energy_eV_per_atom": 3.53, "band_gap_eV": 3.62, "gap_is_direct": false, "least_direct_gap_eV": 3.71, "density_g_per_cm3": 5.62, "volume_Å3_per_atom": 29.4, "magnetic_order": "none", "formation_energy_with_spin_orbit_eV_per_atom": -1.568, "band_gap_with_spin_orbit_eV": 3.37, "least_direct_gap_with_spin_orbit_eV": 3.5, "dimensions_of_bonding": 3, "is_polar": true, "nearest_neighbours_Å": {"Y–Cl": 2.64, "Tl–Cl": 2.95}, "neighbours": {"Tl1": "6 Cl (2 at 3.06, 2 at 3.15 and 2 at 3.34 Å)", "Tl2 and Tl3": "7 Cl at 2.95 to 3.46 Å [more Cl from 3.66 Å]", "Y": "6 Cl (2 at 2.64, 2 at 2.66 and 2 at 2.69 Å)", "Cl1": "1 Y at 2.64 Å and 4 Tl at 3.19 to 3.36 Å", "Cl2": "5 Tl at 2.95 to 3.43 Å", "Cl3": "1 Y at 2.69 Å and 5 Tl at 3.15 to 3.46 Å", "Cl4": "1 Y at 2.66 Å and 3 Tl (1 at 3.11, 1 at 3.15 and 1 at 3.40 Å)"}, "lowest_mixture_of_other_formulas": [{"formula": "Tl2YCl5", "space_group": "Pnma", "share_of_atoms": 0.571, "formation_energy_eV_per_atom": -2.012, "structure_is_from": "Alexandria"}, {"formula": "TlCl", "space_group": "Pm-3m", "share_of_atoms": 0.429, "formation_energy_eV_per_atom": -1.214, "structure_is_from": "the Materials Project"}], "energy_above_that_mixture_meV_per_atom": 38}, "notes_on_the_results": {"notes": ["DFT reaches this structure both by itself and after a learned potential has taken the relaxation's first steps. No distortion of lower symmetry was looked for, except any that an order of spins or orbitals brings, so the crystal may be unstable against one.", "The crystal's relaxation moved far from the starting structure.", "Through its 6 Cl, Tl1 shares faces with 2 Tl, edges with 4 Tl, and corners with 8 Tl (Tl–Cl–Tl 98 to 162°) and 4 Y. Through its 7 Cl, Tl2 shares a face with 1 Y, edges with 9 Tl, and corners with 5 Tl and 2 Y. Through its 7 Cl, Tl3 shares faces with 1 Tl and 1 Y, edges with 7 Tl and 1 Y, and corners with 7 Tl. Through its 6 Cl, Y shares faces with 4 Tl, edges with 2 Tl, and corners with 8 Tl.", "The formation energy is relative to hcp Tl, hcp Y (ferromagnetic in r²SCAN+rVV10, unlike the real metal; the moments lower that metal by about 40 meV per Y atom) and Cl₂ molecules.", "No moments survive from a start with parallel spins.", "The band gap is indirect, from a point near k = (0, 0.4, 0.5) to the zone-boundary point k = (0.5, 0.5, −0.5). The least direct gap lies at the zone-boundary point k = (0, 0, 0.5). Here k is in the reciprocal axes of the conventional cell."], "on_the_method": {"known_error": "On compounds with a large volume per atom in our tests, it missed measured formation enthalpies by 0.06 eV per atom and volumes by 1.7% on average. Its competing phases and elements may have used any of our builds. Put on one zero, their energies agreed within 0.13 meV per atom in nine of ten, but about one magnetic run in fifty ended in another state."}}, "run_times": {"relaxation_and_ground_state": ["The learned potential PET-MAD, first guess at the structure, which DFT may not use (14 atoms): 10 s on 4 vCPUs (AMD EPYC).", "Our DFT code, r²SCAN+rVV10 single point, 2 runs (14 atoms): 11 s (16 k-points) and 17 s (3×3×3 k-mesh, spin-polarised) on 4 vCPUs (Intel Xeon).", "Our DFT code, r²SCAN+rVV10 single point (14 atoms, 24 k-points, spin-polarised): 14 s on 16 vCPUs (Intel Xeon).", "Our DFT code, r²SCAN+rVV10 relaxation, 4 runs (14 atoms): from 12 s (16 k-points, 4 steps) to 26 s (105 k-points, 2 steps) on 16 vCPUs (Intel Xeon), summing to 83 s.", "Our DFT code, r²SCAN+rVV10 single point with band energies, 2 runs (14 atoms, 3×3×3 k-mesh): 15 s (bands at 75 k-points) and 24 s (bands at 61 k-points) on 16 vCPUs (Intel Xeon).", "Our DFT code, r²SCAN+rVV10+SOC single point with band energies, 2 runs (14 atoms, 16 k-points): 21 s (bands at 10 k-points) and 41 s (with a search for the band edges over many further k-points) on 16 vCPUs (Intel Xeon).", "Together these used 55 vCPU-minutes."]}}